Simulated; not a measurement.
{"formula": "Dy2CoGa8", "space_group": "P4/mmm", "property": "surface energy and work function", "of": {"face": "(1 0 1)", "termination": "half a plane of Ga, with Ga at 0.45 Å and Dy at 0.76 Å beneath it as cut"}, "method": {"name": "r²SCAN on a slab", "program": "our DFT code"}, "notes": ["The cut leaves half of one plane on each side, and a face that ends in a whole plane can have very different values.", "The cut breaks 22.3 Ga–Ga (2.54 to 3.02 Å), 20.3 Dy–Ga (2.96 to 2.99 Å) and 4.1 Co–Ga (2.45 Å) bonds per nm², for the two new faces together.", "The slab is bare and stoichiometric. A learned potential (PET-OMat) chose its cut and starting positions, from which r²SCAN relaxed it.", "The remaining notes are on the crystal's structure and ground state.", "Dy is calculated as trivalent, with its 4f electrons held in the core, so their moment and levels are left out. Its PAW file is pslibrary's, regenerated with an added f projector that was set by agreement with VASP.", "r²SCAN puts the magnetic metals Cr, Fe and Co too low in energy beside many of their compounds, so one that has been made can seem unstable, most of all where that element is among its competing phases."], "caution": "Some of these results are doubtful; see the notes after them.", "values": {"surface_energy_J_per_m2": null, "work_function_eV": null}, "structure": {"cell": {"a": 4.195, "c": 10.99}, "sites": [["Dy", "2g", 0, 0, 0.3057], ["Co", "1a", 0, 0, 0], ["Ga", "2e", 0, 0.5, 0.5], ["Ga", "2h", 0.5, 0.5, 0.3025], ["Ga", "4i", 0, 0.5, 0.1156]], "relaxed_in": "r²SCAN", "starting_structure": "a calculated one from the Materials Project", "slab": {"atoms": 66, "thickness_A": 11.8, "surface_cell": {"a": 8.39, "b": 11.76, "gamma": 90.0}}}, "ground_state": {"method": "r²SCAN", "program": "our DFT code", "energy_above_hull_meV_per_atom": 14, "magnetic_order_without_4f_moments": "none"}, "notes_on_the_results": {"notes": ["More than 3.5 Å below the face, neighbouring atoms move 0.6 Å against each other as the slab relaxes, so it may no longer be a piece of this crystal. So its figures are unreliable, and none is given as a value."], "on_the_method": {"known_error": "None applies, since it gives no value."}}, "run_times": {"this_property": ["The learned potential PET-OMat, first guess at the structure, which DFT may not use (11 atoms): 7 s on 4 vCPUs (Intel Xeon).", "The learned potential PET-OMat, screening and relaxations of candidate slabs, 3 runs (at most 112 atoms): from 73 s (1 face) to 5.3 min (12 faces) on 16 vCPUs (AMD EPYC), summing to 8.4 min.", "Our DFT code, r²SCAN relaxation in a fixed cell, 4 runs (cell with vacuum): from 46 s (22 atoms, 45 k-points, 6 steps) to 5.2 min (66 atoms, 20 k-points, 13 steps) on 16 vCPUs (AMD EPYC), summing to 8.7 min.", "Our DFT code, r²SCAN single point, 8 runs: from 16 s (11 atoms, 1,105 k-points) to 1.7 min (66 atoms, 35 k-points, cell with vacuum) on 16 vCPUs (AMD EPYC), summing to 6.2 min.", "Together these used 6.2 vCPU-hours.", "These runs were for 4 cuts of its faces together."]}}